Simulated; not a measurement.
{"formula": "K3Mn2SnCl9", "space_group": "P-3m1", "property": "magnetic ground state among collinear orders", "method": {"name": "r²SCAN+U+rVV10 (U = 1.7 eV on Mn)", "program": "dft", "known_error": "On oxides and halides with a U in our tests, it told rightly whether a magnet has a net moment or is an antiferromagnet in 158 of 184, missed measured ordered moments by 0.3 μB on average, and gave an order to 10 of 11 that really have none. Its competing phases and elements may have used any of our builds. Put on one zero, their energies agreed within 0.13 meV per atom in nine of ten, but about one magnetic run in fifty ended in another state."}, "notes": ["The moments are spins alone, and a site's is that within a sphere whose radius is about 0.4 of its atom's shortest bond.", "The values with spin–orbit coupling rest on a further run, with no atom moved and the spins started along c. All the others leave it out.", "In our tests on five chlorides and bromides, the gap in r²SCAN with a U was up to 1.5 eV too narrow.", "With spin–orbit coupling a gap in r²SCAN+U+rVV10 is usually too narrow, so it needn't be nearer the real one than the gap without."], "caution": "Some of these results are doubtful; see the notes after them.", "values": {"magnetic_order": "antiferromagnetic", "kind_of_order_is_decided_in_this_method": true, "net_moment_μB_per_formula_unit": 0.0, "site_moments_μB": {"Mn": [4.42, -4.42]}, "with_spin_orbit": {"sizes_of_spin_moments_μB": {"Mn": 4.42}}, "without_it_on_the_same_k_points": {"sizes_of_spin_moments_μB": {"Mn": 4.42}}, "list_of_orders": [{"order": "the ground state's order (spins opposed in all of the Mn–Mn pairs at 5.09 Å and all at 7.57 Å)", "energy_meV_per_magnetic_atom": -19.1}, {"order": "spins opposed in all of the Mn–Mn pairs at 5.09 Å and none at 7.57 Å", "energy_meV_per_magnetic_atom": -16.2}, {"order": "spins opposed in 2/3 of the Mn–Mn pairs at 5.09 Å and 1/3 at 7.57 Å", "energy_meV_per_magnetic_atom": -13.9}, {"order": "spins opposed in 2/3 of the Mn–Mn pairs at 5.09 Å and 2/3 at 7.57 Å", "energy_meV_per_magnetic_atom": -11.2}, {"order": "parallel spins", "energy_meV_per_magnetic_atom": 0}]}, "structure": {"cell": {"a": 7.202, "c": 9.226}, "sites": [["K", "1a", 0, 0, 0], ["K", "2d", "1/3", "2/3", 0.2884], ["Mn", "2d", "1/3", "2/3", 0.8428], ["Sn", "1b", 0, 0, 0.5], ["Cl", "3e", 0.5, 0, 0], ["Cl", "6i", 0.1704, 0.8296, 0.6895]], "relaxed_in": "r²SCAN+U+rVV10 (U = 1.7 eV on Mn)", "starting_structure": "a calculated one from the Alexandria database"}, "ground_state": {"method": "r²SCAN+U+rVV10", "program": "dft", "energy_above_hull_meV_per_atom": 63}, "notes_on_the_results": {"notes": ["By their coarse meshes of k-points, the list's energies can be several meV off.", "Spins are opposed in all of the Mn–Mn pairs at 5.07 Å and in none at 7.20 Å. The spins form alternating (001) layers, 2.9 to 6.3 Å apart. The pairs that Cl bridges at over 140° are Mn–Cl–Mn at 5.07 Å (180°), all opposed.", "This is the lowest state found from eight collinear starts. The list's distances and energies, per Mn, are from rougher runs with fewer k-points, on the structure relaxed from parallel spins. With the two compared states relaxed and with the full k-points, this state lies 19.7 meV per Mn below parallel spins. In rougher runs, whose k-points may differ, another magnetic order lies only 2.8 meV per Mn above the one that is given, and has a gap in r²SCAN+U+rVV10 that is about 0.3 eV narrower. The list leaves out further states, from −8.7 up."]}}